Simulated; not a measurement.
{"formula": "KNiCl3", "space_group": "P6_3/mmc", "property": "altermagnetism and spin splitting", "method": {"name": "r²SCAN+U (U = 2.4 eV on Ni)", "program": "dft", "known_error": "Its classing of a given order agreed with a second analysis for all 137 antiferromagnets in our tests, so it is as sure as the calculated order and structure."}, "notes": ["These values belong to the calculated collinear order, which may well not be the real one, and another order would have others.", "The remaining notes are on the crystal's structure and ground state.", "In our tests on five chlorides and bromides, the gap in r²SCAN with a U was up to 1.5 eV too narrow.", "r²SCAN+U can choose the wrong magnetic order, or give one to a crystal that really has none."], "values": {"is_altermagnet": false, "largest_spin_moment_within_a_sphere_μB": 1.67, "best_other_order_less_best_altermagnet_meV_per_magnetic_atom": -1.6}, "structure": {"cell": {"a": 6.862, "c": 5.902}, "sites": [["K", "2c", "1/3", "2/3", 0.25], ["Ni", "2a", 0, 0, 0], ["Cl", "6h", 0.8396, 0.6792, 0.25]], "relaxed_in": "r²SCAN+U (U = 2.4 eV on Ni)", "starting_structure": "a calculated one from the Alexandria database"}, "ground_state": {"method": "r²SCAN+U", "program": "dft", "energy_above_hull_meV_per_atom": 0, "magnetic_order": "antiferromagnetic"}, "notes_on_the_results": {"notes": ["In the calculated order, spins are opposed in all of the Ni–Ni pairs at 2.95 Å. The real crystal's pattern can be another.", "It isn't an altermagnet, since a translation takes one spin's atoms to the other's, which makes the two spins' bands the same at every k-point. Of the orders that were searched, the best altermagnet lies 1.6 meV per Ni higher. That compares the best order of each sort on the structure and k-points of the search's rougher runs, and so leaves out what each gains by relaxing. The two oppose about the same shares of the near pairs of spins, so a list of orders by those shares may show them as one."]}}